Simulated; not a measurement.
{"formula": "K3SbS3", "space_group": "P2_13", "property": "Mössbauer parameters", "of": {"nucleus": "121Sb"}, "method": {"name": "r²SCAN+rVV10", "program": "dft", "known_error": "In our tests its isomer shifts missed 16 measured ones by 0.5 mm/s on average, and its quadrupole couplings missed 83 measured ones of various elements, three of them Sb's, by 10% in the median."}, "notes": ["The parameters are for atoms at rest. Velocities are for the γ ray of 37.13 keV. The coupling is eQVzz, for the ground level's tabulated quadrupole moment Q of −543 mb (Stone, IAEA, INDC(NDS)-0833, 2021).", "The isomer shift is against InSb, from the density at the nucleus by a straight line that is fitted to the measured shifts of 16 sites. In our tests that line put InSb itself at +0.47 mm/s, and not at zero. How well it ranks similar crystals hasn't been tested.", "Spin–orbit coupling is left out, which can move the gradients at and beside Sb. In our tests it moved some heavy elements' by next to nothing, and Bi's in Bi₂Se₃ by over half.", "The remaining notes are on the crystal's structure and ground state.", "The gap in r²SCAN+rVV10 is typically 20 to 30% too narrow, by our tests."], "structure": {"cell": {"a": 9.386}, "sites": [["K", "4a", 0.0611, 0.0611, 0.0611], ["K", "4a", 0.5669, 0.5669, 0.5669], ["K", "4a", 0.8226, 0.8226, 0.8226], ["Sb", "4a", 0.2805, 0.2805, 0.2805], ["S", "12b", 0.0321, 0.2537, 0.3511]], "relaxed_in": "r²SCAN+rVV10", "starting_structure": "a calculated one from the Materials Project"}, "values": {"sites": {"Sb": {"isomer_shift_mm_per_s": -2.33, "quadrupole_coupling_mm_per_s": 11.62, "Vzz_1e21_V_per_m2": -26.5, "asymmetry": 0, "Vzz_axis": "along ⟨111⟩"}}}, "ground_state": {"method": "r²SCAN+rVV10", "program": "dft", "energy_above_hull_meV_per_atom": 0, "magnetic_order": "none"}, "notes_on_the_results": {"notes": ["By Löwdin's projections, Sb's valence shell holds 1.70 s and 2.66 p electrons, of which the p orbital along the axis of Vzz holds 1.12 electrons, and the two across it 0.77 each on average. These counts move charge from anions to cations, so they compare only between sites with like neighbours, and to about 0.03 electron. In our tests such counts followed large changes of a gradient, but not always those of about 10%. In a few test crystals an s electron was worth about −19 mm/s of shift, and a p electron +1."]}, "run_times": {"this_property": ["r²SCAN+rVV10 single point with electric field gradients (28 atoms, 54 k-points): 16 s on 16 vCPUs (AMD EPYC).", "r²SCAN+rVV10 single point (28 atoms, 54 k-points): 23 s on 16 vCPUs (AMD EPYC).", "Together these used 10 vCPU-minutes."]}}